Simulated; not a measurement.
{"formula": "Ni2PdB", "space_group": "Cmcm", "property": "optical response and colour of a metal", "method": {"name": "r²SCAN", "program": "dft", "known_error": "In our tests on 21 metals, its reflectance near 633 nm missed the measured one by 4 percentage points in the median, but by 19 to 28 in copper, TiN and AuAl₂, and in an earlier test by 38 in VN."}, "notes": ["The spectrum is that of independent particles, without local fields or spin–orbit coupling. The free electrons' damping isn't calculated, but taken as 0.1 eV. The transitions between bands are smeared by 0.1 eV, and their lifetimes, which would smooth peaks and dips, are left out.", "A reflectance is a flat surface's at normal incidence, and the colour is that of its mirror reflection in daylight. They and ε are means over polarisations. The film is free-standing and has that mean ε, and the sunlight is AM1.5G. The sphere is far smaller than the wavelength, and a value for a range is a mean over photon energy.", "The lowest plasmon is taken as the first energy at which ε₁ rises through zero with an ε₂ under 2, or under 5 if that zero is sharp. The strongest peak of energy loss can lie far higher. Over 8 eV ε₁ often grazes zero, so the plasmon can be many eV wide, and another zero could have counted. Its energy hasn't been tested against measurement."], "values": {"unscreened_plasma_energy_of_free_electrons_eV": 4.59, "least_unscreened_plasma_energy_over_polarisations_eV": 4.36, "polarisation_of_plasmon_and_onset": "none, as they are those of the mean ε", "lowest_plasmon_eV": 21.35, "interband_onset_eV": null, "reflectance_percent": {"450 nm": 51, "550 nm": 61, "633 nm": 64, "650 nm": 65}, "permittivity_at_633_nm": {"ε1": -9.5, "ε2": 18}, "interband_ε2": {"0.5 eV": 95, "0.75 eV": 63, "1 eV": 42, "1.25 eV": 35, "1.5 eV": 28, "2 eV": 18, "3 eV": 9.8, "5 eV": 6.5}, "plasmonic_quality_−ε1/ε2_at_633_nm": 0.52, "colour_CIELAB": {"L*": 82, "a*": -1, "b*": 9, "C*": 9}, "sunlight_absorbed_by_an_opaque_piece_percent": 34, "daylight_through_a_10_nm_film_percent": 27, "width_of_hyperbolic_range_eV": 0.0, "absorption_of_a_small_sphere_in_water_um2_per_um3": {"400 to 700 nm": 21, "700 to 1350 nm": 4.1}, "mean_interband_ε2_from_800_to_2500_nm": 49}, "structure": {"cell": {"a": 2.962, "b": 8.32, "c": 6.663}, "sites": [["Ni", "8f", 0, 0.1468, 0.0657], ["Pd", "4c", 0, 0.4311, 0.25], ["B", "4c", 0, 0.7249, 0.25]], "relaxed_in": "r²SCAN", "starting_structure": "a calculated one from the Alexandria database"}, "ground_state": {"method": "r²SCAN", "program": "dft", "energy_above_hull_meV_per_atom": 49, "magnetic_order": "none"}, "notes_on_the_results": {"notes": ["The free electrons' plasma energy is 4.59 eV (4.4 along a, 4.7 along b and 4.7 along c). The mean ε₁ first rises through zero at 5.87 eV, but with an ε₂ of 5.6 that is too damped to count as a plasmon. The lowest zero that is sharp, or has little loss, is the plasmon at 21.35 eV.", "The mean ε₂ of the transitions between bands is already over 1 at 0.3 eV, the lowest energy that is looked at, so no onset is given. A clear window, in which it stays under 1 just above the plasmon, is looked for only where the plasmon lies under 5 eV.", "At 633 nm, depending on the polarisation, it reflects 65% along a, 64% along b and 63% along c, a contrast of 3 points by the unrounded values.", "The absorption of a small sphere of it in water has no strong, clear peak between 0.5 and 5 eV, but rises to 71 μm² per μm³ by 5 eV. The sphere's plasmon needs ε₁ near −3.5 and a small ε₂.", "From 4.19 eV to 5.48 eV, ε₁ is negative for one polarisation and positive for another, and that is the widest of several such stretches. But to count as hyperbolic it has to be larger in size than ε₂ in both, and no such range is 0.05 eV wide. Within that stretch it comes nearest at 5.24 eV, where ε is −0.83 + 4.7i along a, −0.10 + 7.6i along b and 0.56 + 6.7i along c."]}, "run_times": {"this_property": ["r²SCAN single point with independent-particle optics (8 atoms, 800 k-points, 400-point k-mesh for the optics, 119 bands, k·p interpolation between the k-points): 77 s on 4 vCPUs (AMD EPYC)."]}}